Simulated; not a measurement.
{"material": "Na(110) on ZrO₂(100) (polar orthorhombic hafnia structure)", "family": "metal films on oxides and halides", "design": {"metal": "Na(110)", "substrate": "o-ZrO2(100)"}, "interface": "Na(110) on ZrO₂(100) (polar orthorhombic hafnia structure)", "metal_structure": "bcc", "model": "A clean film on a clean face, at 0 K. It is strained to a common cell with at least six of its atoms to a layer, and never to a smaller one or a multiple of that, even where the two lattices match, so it usually meets the face at many different sites. The work of adhesion is the work to part them, or twice the metal's surface energy if that is less. The contact angle follows from it by the Young–Dupré equation.", "method": "r²SCAN+rVV10 with PAW at 450 eV, in the DFT code. The learned potential PET-MAD searched for the face's reconstruction and the film's placing, and DFT relaxed the lowest that it found, with the ceramic's lower half held and the film's outer layers rigid. There is no dipole correction. Each material's crystal and surface energy, and an insulator's band edges, were calculated once beforehand, and aren't among this design's timed runs.", "check_against_measurements": {"summary": "The work of adhesion was compared with published wetting, mostly read at second hand (Harding 1970, Ogino 1973, Li 1992, Gladkikh 2015, and others). Nearly all is of liquid drops, whose works were divided by 0.78, the median ratio of the liquids' measured tensions to the calculated surface energies. On 46 pairs, changes were 0.73 J/m² off, against 0.84 for predicting none, but changes of substrate alone were no better than predicting none, and Fe, Co and Ni on silica came out about 1 J/m² too low. So the least change is supported only for a change of metal. A single contact angle, fitted to all pairs, does better, at 0.60. Pairs that reacted in the laboratory were left out, though some are allowed here, such as Ti on MgO. The angle was not scored, and the height and the barrier are unchecked. Three pairs that were found later, on Y₂O₃ and BaTiO₃, were missed by 0.4 to 0.6 J/m², and leave those figures nearly as they are. Only 16 of the listed crystals were compared, so the rest are unchecked, as are films of Sb, Bi and compounds.", "properties": {"work of adhesion": {"bar": "missed, with an error in a change of 0.73 J/m² where at most 0.45 was allowed, and 73% of signs right where 80% were needed", "least_change_taken_as_resolved": "0.8 J/m²"}}, "failed": {"a work of adhesion's change between two substrates": "an error in a change of 0.68 J/m², against a bar of 0.45 and 0.60 for predicting no change"}}, "warnings": ["A barrier below about 1 eV may be no barrier at all, since r²SCAN's Fermi level stops near its own conduction edge, which lies up to 0.8 eV below HSE06's."], "caution": "Some of these results are doubtful; see the notes after them.", "work_of_adhesion_J_per_m2": 0.53, "work_to_part_J_per_m2": 0.89, "work_to_part_before_sides_relax_J_per_m2": 1.25, "work_to_part_by_PET_MAD_J_per_m2": 0.97, "given_back_as_sides_relax_J_per_m2": {"film": 0.05, "ceramic": 0.31}, "contact_angle_degrees": 0, "metal_surface_energy_J_per_m2": 0.26, "ceramic_surface_energy_mean_of_both_faces_J_per_m2": 1.82, "first_layer_above_highest_ceramic_atom_angstrom": 1.46, "first_layer_to_nearest_ceramic_atom": {"Na–O": {"least_angstrom": 2.32, "mean_angstrom": 2.36, "film_atoms": 6, "film_atoms_near_the_least": 6, "near_means_within_angstrom": 0.35}, "Na–Zr": {"least_angstrom": 3.38, "mean_angstrom": 3.49, "film_atoms": 6, "film_atoms_near_the_least": 6, "near_means_within_angstrom": 0.35}}, "in_the_top_angstrom_of_a_cell_of_the_bare_face": "2 O and 1 Zr", "area_angstrom2": 77.2, "film_principal_strains": [0.0438, -0.0161], "angle_as_laid_between_film_shortest_in_plane_bond_and_face_shortest_repeat_degrees": 26.7, "k_mesh": [4, 3, 1], "electron_barrier_with_HSE06_edges_eV": 0.82, "ceramic_HSE06_gap_on_its_mesh_eV": 5.52, "barrier_range_over_the_middle_atoms_eV": 0.27, "barrier_definition": "The bulk's HSE06 conduction edge, lined up on the electrostatic potential at the slab's middle atoms, less the slab's r²SCAN+rVV10 Fermi level. The range is the span of those atoms' line-ups. That span is between single sites of a thin, relaxed slab, and isn't the mean's error. In 173 test designs the innermost atoms alone moved the mean by at most about 0.25 eV.", "bulk_HSE06_and_r2SCAN_edges_seconds_on_16_CPUs": 137, "crystals": ["ZrO₂ is indexed in Pca21, with a = 5.271 Å, b = 5.061 Å, c = 5.084 Å, as DFT relaxed it. It started from the Materials Project's entry mp-556605, which PET-MAD relaxed first."], "structure_relaxed_by_PET_MAD": {"cell_angstrom": [[5.061, 5.084, 0.0], [-10.123, 5.084, 0.0], [0.0, 0.0, 31.427]], "elements": ["O", "O", "O", "O", "O", "O", "Zr", "Zr", "Zr", "Zr", "Zr", "Zr", "O", "O", "O", "O", "O", "O", "O", "O", "O", "O", "O", "O", "Zr", "Zr", "Zr", "Zr", "Zr", "Zr", "O", "O", "O", "O", "O", "O", "O", "O", "O", "O", "O", "O", "Zr", "Zr", "Zr", "Zr", "Zr", "Zr", "O", "O", "O", "O", "O", "O", "O", "O", "O", "O", "O", "O", "Zr", "Zr", "Zr", "Zr", "Zr", "Zr", "O", "O", "O", "O", "O", "O", "Na", "Na", "Na", "Na", "Na", "Na", "Na", "Na", "Na", "Na", "Na", "Na", "Na", "Na", "Na", "Na", "Na", "Na", "Na", "Na", "Na", "Na", "Na", "Na"], "positions_angstrom": [[0.03, 6.371, 5.5], [-5.031, 6.371, 5.5], [0.03, 1.287, 5.5], [-7.622, 4.002, 5.714], [2.5, 4.002, 5.714], [-2.561, 4.002, 5.714], [-3.847, 7.648, 6.45], [1.214, 2.564, 6.45], [-3.847, 2.564, 6.45], [-6.284, 5.182, 6.616], [3.838, 5.182, 6.616], [-1.223, 5.182, 6.616], [-2.308, 6.746, 7.29], [-7.37, 6.746, 7.29], [-2.308, 1.661, 7.29], [-4.948, 8.94, 7.591], [0.113, 3.856, 7.591], [-4.948, 3.856, 7.591], [-4.946, 6.406, 8.09], [0.116, 1.322, 8.09], [0.116, 6.406, 8.09], [-7.329, 4.3, 8.458], [2.794, 4.3, 8.458], [-2.267, 4.3, 8.458], [-1.218, 7.666, 9.055], [-6.279, 7.666, 9.055], [-1.218, 2.582, 9.055], [-8.959, 5.119, 9.337], [1.164, 5.119, 9.337], [-3.898, 5.119, 9.337], [-2.884, 6.916, 9.902], [-7.946, 6.916, 9.902], [-2.884, 1.831, 9.902], [-5.254, 3.814, 10.425], [-5.254, 8.898, 10.425], [-0.193, 3.814, 10.425], [-0.193, 6.356, 10.615], [-5.254, 6.356, 10.615], [-0.193, 1.271, 10.615], [-7.923, 4.33, 11.158], [2.199, 4.332, 11.15], [-2.863, 4.339, 11.152], [-3.882, 7.636, 11.657], [1.17, 2.557, 11.653], [-3.884, 2.553, 11.653], [-6.253, 5.102, 11.953], [3.863, 5.108, 11.949], [-1.186, 5.104, 11.949], [-2.304, 6.775, 12.68], [-7.357, 6.801, 12.648], [-2.264, 1.733, 12.618], [-4.927, 8.942, 12.974], [0.139, 3.855, 12.975], [-4.924, 3.851, 12.974], [-4.95, 6.424, 13.356], [0.154, 1.312, 13.37], [0.152, 6.403, 13.327], [-7.299, 4.206, 13.837], [2.8, 4.239, 13.834], [-2.241, 4.205, 13.806], [-1.132, 7.669, 14.384], [-6.286, 7.708, 14.345], [-1.194, 2.576, 14.343], [-8.891, 5.109, 14.509], [1.16, 5.13, 14.554], [-3.807, 5.179, 14.467], [-2.588, 6.568, 15.411], [-7.587, 6.537, 15.426], [-2.476, 1.43, 15.408], [-4.964, 3.969, 15.571], [-4.997, 8.91, 15.571], [0.052, 3.749, 15.569], [-3.828, 2.533, 17.022], [1.246, 2.527, 17.106], [-6.285, 5.236, 17.034], [-1.215, 5.241, 16.982], [3.766, 5.156, 17.02], [-3.729, 7.714, 17.106], [-3.328, 5.596, 20.01], [0.746, 4.694, 20.006], [3.771, 2.608, 19.985], [-5.879, 3.094, 20.022], [-1.776, 2.133, 20.026], [1.248, 0.067, 19.963], [-2.646, 3.844, 22.95], [0.728, 2.149, 22.95], [-6.02, 5.538, 22.95], [-0.115, 6.386, 22.95], [3.259, 4.691, 22.95], [-3.489, 8.081, 22.95], [-3.068, 5.962, 25.927], [0.307, 4.267, 25.927], [3.681, 2.573, 25.927], [-5.598, 3.42, 25.927], [-2.224, 1.725, 25.927], [1.15, 0.03, 25.927]]}, "structure_relaxed_by_DFT": {"cell_angstrom": [[5.061, 5.084, 0.0], [-10.123, 5.084, 0.0], [0.0, 0.0, 31.427]], "elements": ["O", "O", "O", "O", "O", "O", "Zr", "Zr", "Zr", "Zr", "Zr", "Zr", "O", "O", "O", "O", "O", "O", "O", "O", "O", "O", "O", "O", "Zr", "Zr", "Zr", "Zr", "Zr", "Zr", "O", "O", "O", "O", "O", "O", "O", "O", "O", "O", "O", "O", "Zr", "Zr", "Zr", "Zr", "Zr", "Zr", "O", "O", "O", "O", "O", "O", "O", "O", "O", "O", "O", "O", "Zr", "Zr", "Zr", "Zr", "Zr", "Zr", "O", "O", "O", "O", "O", "O", "Na", "Na", "Na", "Na", "Na", "Na", "Na", "Na", "Na", "Na", "Na", "Na", "Na", "Na", "Na", "Na", "Na", "Na", "Na", "Na", "Na", "Na", "Na", "Na"], "positions_angstrom": [[0.03, 6.371, 5.5], [-5.031, 6.371, 5.5], [0.03, 1.287, 5.5], [-7.622, 4.002, 5.714], [2.5, 4.002, 5.714], [-2.561, 4.002, 5.714], [-3.847, 7.648, 6.45], [1.214, 2.564, 6.45], [-3.847, 2.564, 6.45], [-6.284, 5.182, 6.616], [3.838, 5.182, 6.616], [-1.223, 5.182, 6.616], [-2.308, 6.746, 7.29], [-7.37, 6.746, 7.29], [-2.308, 1.661, 7.29], [-4.948, 8.94, 7.591], [0.113, 3.856, 7.591], [-4.948, 3.856, 7.591], [-4.946, 6.406, 8.09], [0.116, 1.322, 8.09], [0.116, 6.406, 8.09], [-7.329, 4.3, 8.458], [2.794, 4.3, 8.458], [-2.267, 4.3, 8.458], [-1.218, 7.666, 9.055], [-6.279, 7.666, 9.055], [-1.218, 2.582, 9.055], [-8.959, 5.119, 9.337], [1.164, 5.119, 9.337], [-3.898, 5.119, 9.337], [-2.884, 6.916, 9.902], [-7.946, 6.916, 9.902], [-2.884, 1.831, 9.902], [-5.254, 3.814, 10.425], [-5.254, 8.898, 10.425], [-0.193, 3.814, 10.425], [-0.193, 6.356, 10.615], [-5.254, 6.356, 10.615], [-0.193, 1.271, 10.615], [-7.923, 4.343, 11.125], [2.192, 4.362, 11.114], [-2.864, 4.356, 11.122], [-3.902, 7.65, 11.69], [1.152, 2.57, 11.681], [-3.888, 2.562, 11.683], [-6.28, 5.117, 12.003], [3.84, 5.128, 11.99], [-1.201, 5.108, 11.997], [-2.326, 6.785, 12.681], [-7.325, 6.876, 12.575], [-2.248, 1.774, 12.61], [-4.908, 8.976, 12.958], [0.173, 3.88, 12.97], [-4.904, 3.873, 12.954], [-4.952, 6.446, 13.327], [0.182, 1.319, 13.336], [0.13, 6.437, 13.3], [-7.288, 4.288, 13.838], [2.823, 4.313, 13.818], [-2.189, 4.236, 13.804], [-1.077, 7.756, 14.424], [-6.294, 7.742, 14.334], [-1.11, 2.568, 14.42], [-8.951, 5.124, 14.591], [1.149, 5.22, 14.579], [-3.726, 5.268, 14.45], [-2.6, 6.654, 15.423], [-7.509, 6.558, 15.402], [-2.513, 1.486, 15.408], [-4.921, 4.116, 15.56], [-5.005, 8.79, 15.574], [0.046, 3.888, 15.598], [-3.811, 2.635, 17.007], [1.216, 2.5, 17.058], [-6.287, 5.295, 17.068], [-1.207, 5.348, 17.003], [3.817, 5.202, 17.005], [-3.681, 7.783, 17.191], [-3.272, 5.646, 20.053], [0.675, 4.605, 20.005], [3.793, 2.648, 20.017], [-5.826, 3.142, 19.997], [-1.866, 2.047, 20.04], [1.266, 0.112, 19.948], [-2.627, 3.852, 22.98], [0.747, 2.158, 22.98], [-6.001, 5.547, 22.98], [-0.096, 6.395, 22.98], [3.278, 4.7, 22.98], [-3.47, 8.089, 22.98], [-3.049, 5.971, 25.956], [0.326, 4.276, 25.956], [3.7, 2.581, 25.956], [-5.579, 3.429, 25.956], [-2.205, 1.734, 25.956], [1.169, 0.039, 25.956]]}, "work_of_adhesion_is_capped": "The calculated work to part is larger than the metal's own work of cohesion, so the work of adhesion is the latter. The work to part is the interface's, and a margin of under about 0.1 J/m² doesn't settle which would break first.", "notes_on_the_results": {"warnings": ["The first layer's atoms have moved sideways against one another by 0.9 Å in rms, so that layer has turned or rearranged under the rest of the film, and the results are for that structure. In PET-MAD this placing takes 0.97 J/m² to part, against a median of 0.97 for all 16."]}, "run_times": ["search of a film's placings with PET-MAD (96 atoms): 95 s on 16 vCPUs (AMD EPYC).", "r²SCAN+rVV10 relaxation of a slab, 5 runs (24 to 96 atoms): 40 to 428 s each on 16 vCPUs (AMD EPYC, Intel Xeon).", "r²SCAN+rVV10 levels of a slab (96 atoms): 55 s on 16 vCPUs (AMD EPYC)."]}